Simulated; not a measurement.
{"formula": "Mg8ZnN6", "space_group": "P6_3/mcm", "property": "Seebeck coefficient against doping and temperature", "of": {"carriers": "electrons"}, "method": {"name": "Boltzmann equation at a constant relaxation time, on HSE06's bands with spin–orbit coupling, as our own script fitted them to its levels and r²SCAN's", "program": "The DFT code and BoltzTraP2 26.3.1", "known_error": "In our only tests with gaps over 1 eV in r²SCAN, on three oxides and TiCoSb, whose gaps reach 2.2 eV, it fell short of all 14 measured coefficients, typically by a third. Our checks add no k-points between the lines that a note describes, so a value can occasionally be off by several times what they show, above all where many bands cross near an edge, as in a supercell."}, "notes": ["Each mass is that of one parabolic band with as many electrons and the same conductivity or Seebeck coefficient.", "The values without an axis are for grains of all orientations side by side.", "While one sign of carrier conducts, the coefficient depends on how the relaxation time changes with energy, and not on its length. The second set of values has scattering in proportion to the density of states, which in doped crystals missed measurements by more, nearly always falling short, and sometimes had the wrong sign.", "The highest power factor is sought among the dopings of 10¹⁷ to 10²¹ per cm³ that give the coefficient the carriers' own sign, and leave the Fermi level within 0.5 eV of the gap.", "Doping only moves the Fermi level in the static crystal's bands, which is crude at 10²¹ per cm³. Phonon drag and polarons are left out, and whether the crystal can be so doped or so heated isn't calculated.", "The remaining notes are on the crystal's structure and ground state.", "The gap in r²SCAN is typically 20 to 30% too narrow, by our tests."], "caution": "Some of these results are doubtful; see the notes after them.", "structure": {"cell": {"a": 5.941, "c": 12.168}, "sites": [["Mg", "4c", "1/3", "2/3", 0.25], ["Mg", "12k", 0.3288, 0, 0.0796], ["Zn", "2a", 0, 0, 0.25], ["N", "2b", 0, 0, 0], ["N", "4d", "1/3", "2/3", 0], ["N", "6g", 0.3304, 0, 0.25]], "relaxed_in": "r²SCAN", "starting_structure": "a calculated one from the Alexandria database"}, "values": {"net_doping_per_cm3": [1e+18, 1e+19, 1e+20, 1e+21], "seebeck_coefficient_microvolt_per_K": {"300 K": [-289, -117, -31, null], "600 K": [-379, -191, -61, null], "900 K": [-434, -242, -89, null]}, "seebeck_coefficient_with_scattering_by_density_of_states_microvolt_per_K": {"300 K": [-244, -82, -15, null], "600 K": [-328, -145, -31, null], "900 K": [-380, -190, -48, null]}, "seebeck_coefficient_by_axis_microvolt_per_K": {"a": {"300 K": [-288, -117, -30, null], "600 K": [-378, -191, -60, null], "900 K": [-433, -241, -88, null]}, "c": {"300 K": [-290, -117, -33, null], "600 K": [-379, -192, -62, null], "900 K": [-435, -243, -91, null]}}, "conductivity_over_relaxation_time_1e18_per_ohm_m_s": {"300 K": [0.14, 1.3, 11, null], "600 K": [0.13, 1.3, 11, null], "900 K": [0.12, 1.2, 11, null]}, "conductivity_over_relaxation_time_by_axis_1e18_per_ohm_m_s": {"a": {"300 K": [0.13, 1.3, 10, null], "600 K": [0.12, 1.2, 10, null], "900 K": [0.12, 1.2, 10, null]}, "c": {"300 K": [0.15, 1.4, 12, null], "600 K": [0.14, 1.4, 12, null], "900 K": [0.14, 1.3, 12, null]}}, "fermi_level_above_the_conduction_band_bottom_eV": {"300 K": [-0.02, 0.07, 0.35, null], "600 K": [-0.1, 0.05, 0.34, null], "900 K": [-0.2, 0.0, 0.32, null]}, "conductivity_mass_in_electron_masses": {"300 K": [0.21, 0.21, 0.25, null], "600 K": [0.22, 0.22, 0.26, null], "900 K": [0.23, 0.23, 0.26, null]}, "seebeck_mass_in_electron_masses": {"300 K": [0.2, 0.2, 0.22, null], "600 K": [0.2, 0.21, 0.22, null], "900 K": [0.21, 0.21, 0.23, null]}, "highest_power_factor_over_relaxation_time_1e10_W_per_m_K2_s": {"300 K": 1.8, "600 K": 5.0, "900 K": 9.1}, "doping_at_that_power_factor_per_cm3": {"300 K": 7e+18, "600 K": 2e+19, "900 K": 4e+19}, "seebeck_coefficient_at_that_power_factor_microvolt_per_K": {"300 K": -136, "600 K": -133, "900 K": -134}, "gap_of_these_bands_eV": 2.18}, "ground_state": {"method": "r²SCAN", "program": "dft", "energy_above_hull_meV_per_atom": 51, "magnetic_order": "none"}, "notes_on_the_results": {"notes": ["The bands are r²SCAN's, corrected by a fit to HSE06's own levels at 36 k-points. Near the edges the fit misses a point that is left out of it by about 4 meV, on average.", "The bands have a gap of 2.18 eV, against a gap of 1.52 eV in r²SCAN with spin–orbit coupling.", "The sums count the calculated bands' states within 1.2 eV of the band edges, with BoltzTraP2's limit on the Fermi function's argument (fd._FD_XMAX) set to 60. For the second set, our script finds the mean squared velocity at each energy in bins of 0.005 meV, on up to eight randomly shifted k-meshes.", "BoltzTraP2 interpolated the bands from 126 k-points that symmetry leaves distinct, and misses further points near the edges by about 1 meV. The crystal's lattice planes lie up to 12.2 Å apart, so each k-point near a band edge was put on a line of 12 across the zone, at right angles to those planes. As a check, the sums were repeated with lines of half as many, and with a Fourier series that is smoother from one line to the next, each time with other random shifts. That changes the given tables of Seebeck coefficients and conductivities by 4% or less, with a coefficient's size taken as at least 86 μV/K and at most 500.", "A null Seebeck coefficient at one doping is where the Fermi level would lie over 0.5 eV beyond the gap, which wasn't calculated."]}, "run_times": {"this_property": ["r²SCAN+SOC single point with band energies, 4 runs (30 atoms, 32 k-points): from 16 s (bands at 16 k-points) to 72 s (bands at 45 k-points) on 16 vCPUs, summing to 2.1 min.", "Gaussian-process model of a hybrid's correction to the bands, 3 runs: 1 to 2 s each on 4 vCPUs (Intel Xeon), summing to 4 s.", "HSE06+SOC single point with band energies, 5 runs (30 atoms, 18 k-points, bands at 6 k-points, light settings): 91 s to 2.1 min each on 32 vCPUs, summing to 9.3 min.", "r²SCAN+SOC single point with band energies (30 atoms, 32 k-points, bands at 67 k-points): 1.8 min on 16 vCPUs (Intel Xeon).", "BoltzTraP2, band interpolation and Boltzmann transport, 3 runs (30 atoms, 14 bands): from 10 s to 12 s (both of those: 126 irreducible k-points) on 4 vCPUs (AMD EPYC), summing to 34 s.", "Together these used 6.0 vCPU-hours."]}}